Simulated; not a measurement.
{"formula": "Ca2MgSn2", "space_group": "P4/mbm", "property": "Mössbauer parameters", "of": {"nucleus": "119Sn"}, "method": {"name": "r²SCAN", "program": "dft", "known_error": "In our tests its isomer shifts missed 27 measured ones by 0.12 mm/s on average, and its splittings were typically a quarter off, and too large for tin(II)."}, "notes": ["The parameters are for atoms at rest. Velocities are for the γ ray of 23.87 keV. The splitting has the sign of eQVzz, for the excited level's tabulated quadrupole moment Q of −132 mb (Stone, IAEA, INDC(NDS)-0833, 2021).", "The hyperfine field rests on the calculated magnetic order, leaves out its orbital and dipolar parts, and isn't given as a value. At Sb in Pd₂MnSb it was 15% too large (Phys. Rev. C 13, OSTI 7362589).", "The isomer shift is against CaSnO₃ or SnO₂, from the density at the nucleus by a straight line that is fitted to the measured shifts of 27 sites. How well it ranks similar crystals hasn't been tested.", "Spin–orbit coupling is left out, which can move the gradients at and beside Sn. In our tests it moved some heavy elements' by next to nothing, and Bi's in Bi₂Se₃ by over half.", "The gradients are those of the magnetic state, whose order, uneven filling of the orbitals or slight distortion can give a site a gradient or an asymmetry that the structure's symmetry forbids."], "caution": "The crystal's structure or ground state is in some doubt; see the notes after the results.", "values": {"sites": {"Sn": {"isomer_shift_mm_per_s": 1.99, "quadrupole_splitting_mm_per_s": 1.43, "Vzz_1e21_V_per_m2": -16.5, "asymmetry": 0.52, "Vzz_axis": "along c", "contact_hyperfine_field_T": null}}}, "structure": {"cell": {"a": 7.71, "c": 4.813}, "sites": [["Ca", "4g", 0.1681, 0.6681, 0], ["Mg", "2b", 0, 0, 0.5], ["Sn", "4h", 0.3661, 0.8661, 0.5]], "relaxed_in": "r²SCAN", "starting_structure": "a calculated one from the Alexandria database"}, "ground_state": {"method": "r²SCAN", "program": "dft", "energy_above_hull_meV_per_atom": 82, "magnetic_order": "ferromagnetic"}, "notes_on_the_results": {"notes": ["At Sn the calculation gives a contact hyperfine field of +3.7 T, counted as positive along the crystal's net spin moment.", "By Löwdin's projections, Sn's valence shell holds 1.51 s and 3.49 p electrons, of which the p orbital along the axis of Vzz holds 1.34 electrons, and the two across it 1.07 each on average. These counts move charge from anions to cations, so they compare only between sites with like neighbours, and to about 0.03 electron. In our tests such counts followed large changes of a gradient, but not always those of about 10%. In a few test crystals an s electron was worth about +3.6 mm/s of shift, and a p electron −0.4.", "The remaining notes are on the crystal's structure and ground state.", "DFT often gives a metal weak moments that the real one lacks, so this one's may not be real."]}, "run_times": {"this_property": ["r²SCAN single point with electric field gradients, 2 runs (10 atoms, spin-polarised): 40 s (648 k-points) and 68 s (1,408 k-points) on 16 vCPUs (AMD EPYC).", "r²SCAN single point (10 atoms, 300 k-points, spin-polarised): 30 s on 16 vCPUs (AMD EPYC).", "Together these used 37 vCPU-minutes."]}}